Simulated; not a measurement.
{"formula": "BaNi4Sn12", "space_group": "Im-3", "property": "relaxed structure and formation energy", "method": {"name": "r²SCAN", "program": "dft", "known_error": "On alloys and other crystals with few anions or none in our tests, it missed measured formation enthalpies by 0.05 eV per atom and volumes by 1.5% on average. Its competing phases and elements may have used any of our builds. Put on one zero, their energies agreed within 0.13 meV per atom in nine of ten, but about one magnetic run in fifty ended in another state."}, "notes": ["A learned potential took the relaxation's first steps, and DFT finished it. No distortion of lower symmetry was looked for, except any that an order of spins or orbitals brings, so the crystal may be unstable against one.", "The values with spin–orbit coupling rest on a further run, with no atom moved. All the others leave it out.", "The hull is built from a list of measured and predicted phases of these elements, in the same method. Most of those were relaxed by a learned potential and then loosely by DFT, which in a few left the potential's cell as it was.", "In our tests the cohesive energies of 22 transition metals missed by 0.4 eV per atom on average, and a compound carries its elements' errors in proportion.", "The states at the Fermi level are averaged over about 0.1 eV.", "The formation energy is relative to bcc Ba, ferromagnetic fcc Ni and grey Sn.", "Our list of phases has no other structure of this formula, so none was compared.", "r²SCAN puts grey tin, the reference for Sn, about 0.1 eV per atom too far below white tin, the metal (against the real difference in Mehl et al., arXiv:2010.07168). So a metal's formation energy can be about 0.1 eV too high for each Sn atom, as our fit to measured intermetallics also finds, with a wide scatter. That changes its energy above the hull only where elemental Sn is a competing phase."], "structure": {"cell": {"a": 9.256}, "sites": [["Ba", "2a", 0, 0, 0], ["Ni", "8c", 0.25, 0.25, 0.25], ["Sn", "24g", 0, 0.1704, 0.3407]], "relaxed_in": "r²SCAN", "before_relaxation": {"source": "a calculated one from the Alexandria database", "space_group": "Im-3", "cell": {"a": 9.34}, "sites": [["Ba", "2a", 0, 0, 0], ["Ni", "8c", 0.25, 0.25, 0.25], ["Sn", "24g", 0, 0.1706, 0.3396]]}}, "values": {"formation_energy_eV_per_atom": -0.178, "energy_above_hull_meV_per_atom": 43, "cohesive_energy_eV_per_atom": 3.69, "band_gap_eV": 0.0, "states_at_fermi_level_per_eV_per_atom": 0.45, "unenhanced_sommerfeld_coefficient_mJ_per_K2_per_mol_of_atoms": 1.07, "density_g_per_cm3": 7.52, "volume_Å3_per_atom": 23.32, "magnetic_order": "none", "formation_energy_with_spin_orbit_eV_per_atom": -0.177, "band_gap_with_spin_orbit_eV": 0.0, "states_at_fermi_level_with_spin_orbit_per_eV_per_atom": 0.46, "dimensions_of_bonding": 3, "is_polar": false, "nearest_neighbours_Å": {"Ni–Sn": 2.57, "Ba–Sn": 3.53}, "neighbours": {"Ba": "12 Sn at 3.53 Å", "Ni": "6 Sn at 2.57 Å [octahedron, angles 83 to 97°]", "Sn": "2 Ni at 2.57 Å (128° apart), 6 Sn (1 at 2.95, 1 at 3.15 and 4 at 3.39 Å) and 1 Ba at 3.53 Å"}, "lowest_mixture_of_other_formulas": [{"formula": "NiSn", "space_group": "P6_3/mmc", "share_of_atoms": 0.471, "formation_energy_eV_per_atom": -0.21}, {"formula": "Sn", "share_of_atoms": 0.353}, {"formula": "BaSn2", "space_group": "P-3m1", "share_of_atoms": 0.176, "formation_energy_eV_per_atom": -0.696, "structure_is_from": "the Materials Project"}], "energy_above_that_mixture_meV_per_atom": 43}, "notes_on_the_results": {"notes": ["The relaxed crystal is itself among the listed phases, one from Alexandria.", "No lower state came from starting with parallel or opposed spins."]}, "run_times": {"relaxation_and_ground_state": ["The learned potential PET-OMat, first guess at the structure, which DFT may not use (17 atoms): 10 s on 4 vCPUs (Intel Xeon).", "r²SCAN single point, 10 runs: from 7 s (17 atoms, 5×5×5 k-mesh, light settings) to 86 s (34 atoms, 54 k-points, spin-polarised, light settings) on 4 vCPUs, summing to 5.1 min.", "r²SCAN relaxation (17 atoms, 5×5×5 k-mesh, 4 steps): 28 s on 4 vCPUs (Intel Xeon Platinum 8488C).", "r²SCAN single point with band energies (17 atoms, 5×5×5 k-mesh, bands at 35 k-points): 39 s on 4 vCPUs (Intel Xeon Platinum 8488C).", "r²SCAN single point with density of states (17 atoms, 4×4×4 k-mesh, 8×8×8 k-mesh for the density of states): 24 s on 4 vCPUs (Intel Xeon 6975P-C).", "r²SCAN+SOC single point with density of states (17 atoms, 4×4×4 k-mesh, 8×8×8 k-mesh for the density of states): 22 s on 16 vCPUs (AMD EPYC).", "Together these used 33 vCPU-minutes."]}}